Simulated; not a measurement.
{"formula": "YBiO4", "space_group": "I4_1/a", "property": "Seebeck coefficient against doping and temperature", "of": {"carriers": "electrons"}, "method": {"name": "Boltzmann equation at a constant relaxation time, on HSE06's bands with spin–orbit coupling, as our own script fitted them to its levels and r²SCAN's", "program": "The DFT code and BoltzTraP2 26.3.1", "known_error": "In our only tests with gaps over 1 eV in r²SCAN, on three oxides and TiCoSb, whose gaps reach 2.2 eV, it fell short of all 14 measured coefficients, typically by a third."}, "notes": ["BoltzTraP2 interpolated the bands from 188 k-points that symmetry leaves distinct, and misses further points near the edges by about 2 meV.", "Each mass is that of one parabolic band with as many electrons and the same conductivity or Seebeck coefficient.", "The values without an axis are for grains of all orientations side by side.", "While one sign of carrier conducts, the coefficient depends on how the relaxation time changes with energy, and not on its length. The second set of values has scattering in proportion to the density of states, which in doped crystals missed measurements by more, nearly always falling short, and sometimes had the wrong sign.", "The highest power factor is sought among the dopings of 10¹⁷ to 10²¹ per cm³ that give the coefficient the carriers' own sign, and leave the Fermi level within 0.5 eV of the gap.", "Doping only moves the Fermi level in the static crystal's bands, which is crude at 10²¹ per cm³. Phonon drag and polarons are left out, and whether the crystal can be so doped or so heated isn't calculated.", "The remaining notes are on the crystal's structure and ground state.", "The gap in r²SCAN is typically 20 to 30% too narrow, by our tests."], "caution": "Some of these results are doubtful; see the notes after them.", "structure": {"origin_choice": 2, "cell": {"a": 5.327, "c": 11.164}, "sites": [["Y", "4a", 0, 0.25, 0.125], ["Bi", "4b", 0, 0.25, 0.625], ["O", "16f", 0.1994, 0.0063, 0.2799]], "relaxed_in": "r²SCAN", "starting_structure": "a calculated one from the Alexandria database"}, "values": {"net_doping_per_cm3": [1e+18, 1e+19, 1e+20, 1e+21], "seebeck_coefficient_microvolt_per_K": {"300 K": [-378, -190, -59, null], "600 K": [-471, -276, -110, null], "900 K": [-527, -331, -152, null]}, "seebeck_coefficient_with_scattering_by_density_of_states_microvolt_per_K": {"300 K": [-327, -145, -31, null], "600 K": [-416, -223, -66, null], "900 K": [-467, -272, -97, null]}, "seebeck_coefficient_by_axis_microvolt_per_K": {"a": {"300 K": [-379, -191, -60, null], "600 K": [-472, -277, -112, null], "900 K": [-528, -332, -154, null]}, "c": {"300 K": [-377, -189, -58, null], "600 K": [-468, -274, -108, null], "900 K": [-523, -327, -148, null]}}, "conductivity_over_relaxation_time_1e18_per_ohm_m_s": {"300 K": [0.066, 0.65, 5.8, null], "600 K": [0.062, 0.61, 5.6, null], "900 K": [0.057, 0.57, 5.3, null]}, "conductivity_over_relaxation_time_by_axis_1e18_per_ohm_m_s": {"a": {"300 K": [0.071, 0.7, 6.2, null], "600 K": [0.066, 0.65, 6.0, null], "900 K": [0.062, 0.61, 5.7, null]}, "c": {"300 K": [0.058, 0.57, 4.9, null], "600 K": [0.053, 0.52, 4.7, null], "900 K": [0.049, 0.48, 4.4, null]}}, "fermi_level_above_the_conduction_band_bottom_eV": {"300 K": [-0.05, 0.02, 0.17, null], "600 K": [-0.15, -0.03, 0.16, null], "900 K": [-0.28, -0.1, 0.13, null]}, "conductivity_mass_in_electron_masses": {"300 K": [0.42, 0.43, 0.49, null], "600 K": [0.46, 0.46, 0.51, null], "900 K": [0.49, 0.5, 0.54, null]}, "seebeck_mass_in_electron_masses": {"300 K": [0.41, 0.41, 0.43, null], "600 K": [0.42, 0.42, 0.44, null], "900 K": [0.43, 0.43, 0.45, null]}, "highest_power_factor_over_relaxation_time_1e10_W_per_m_K2_s": {"300 K": 2.6, "600 K": 7.0, "900 K": 12}, "doping_at_that_power_factor_per_cm3": {"300 K": 2e+19, "600 K": 7e+19, "900 K": 1e+20}, "seebeck_coefficient_at_that_power_factor_microvolt_per_K": {"300 K": -136, "600 K": -136, "900 K": -140}, "gap_of_these_bands_eV": 2.52}, "ground_state": {"method": "r²SCAN", "program": "dft", "energy_above_hull_meV_per_atom": 8, "magnetic_order": "none"}, "notes_on_the_results": {"notes": ["The bands are r²SCAN's, corrected by a fit to HSE06's own levels at 38 k-points. Near the edges the fit misses a point that is left out of it by about 6 meV, on average.", "The bands have a gap of 2.52 eV, against a gap of 1.46 eV in r²SCAN with spin–orbit coupling.", "Within 0.3 eV of their bottom, the conduction bands have minima at Γ (one valley).", "A null Seebeck coefficient at one doping is where the Fermi level would lie over 0.5 eV beyond the gap, which wasn't calculated.", "The remaining notes are on the crystal's structure and ground state.", "The crystal lies 8 meV per atom above another structure of this formula, one built by analogy with a form of YTaO₄, in space group P2/c."]}, "run_times": {"this_property": ["r²SCAN+SOC single point with band energies, 6 runs (12 atoms, 75 k-points): from 5 s (bands at 8 k-points) to 24 s (bands at 144 k-points) on 16 vCPUs, summing to 65 s.", "Gaussian-process model of a hybrid's correction to the bands, 3 runs: 1 to 2 s each on 4 vCPUs (AMD EPYC), summing to 5 s.", "HSE06+SOC single point with band energies, 2 runs (12 atoms, 32 k-points, light settings): 68 s (bands at 18 k-points) and 71 s (bands at 12 k-points) on 16 vCPUs (AMD EPYC).", "BoltzTraP2, band interpolation and Boltzmann transport (12 atoms, 12 bands, 188 irreducible k-points): 7 s on 4 vCPUs (AMD EPYC).", "BoltzTraP2, band interpolation and search for valleys (12 atoms, 12 bands, 188 irreducible k-points): 3 s on 4 vCPUs (AMD EPYC).", "Together these used 55 vCPU-minutes."]}}